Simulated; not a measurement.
{"pair": "S–Br", "atomic_numbers": [16, 35], "series": ["Short-range repulsion between S and another atom", "Short-range repulsion between Br and another atom"], "about": "The energy of two neutral atoms as they're pushed together, over that of the separate atoms in the same method. It sets how an ion scatters and slows in plasma etching, sputtering and implantation. Each value is that of the lowest electronic state found with the nuclei at rest. A real collision can be too fast to stay in that state, and can eject electrons, and in a solid the neighbours change the last few eV.", "method": "All-electron calculations in PySCF, spin-unrestricted, with scalar relativity (spin-free X2C), Gaussian nuclei, density fitting and no spin–orbit coupling. The basis is Dyall's uncontracted all-electron triple-zeta one, to which we added even-tempered diffuse functions, and d and f functions in its gaps. It has no counterpoise correction. Of the functionals, r²SCAN is the main one, and only ωB97M-V has a term for dispersion.", "search": "At each distance r²SCAN searched the spins and the numbers of filled σ, π, δ and φ orbitals, in the like double-zeta basis, with real orbitals and the symmetry C2v. It moved one electron at a time, tried the neighbouring distances' configurations and orbitals, and tried opposite spins on the two atoms. The other methods ranked up to twelve of its configurations within 2 eV of its lowest, in that basis. Its own lowest few and each of theirs were then run in the triple-zeta basis, where each method gives its lowest. They all start from r²SCAN's orbitals, so they can miss a state that it puts higher or lacks, as where Hartree–Fock would part the two spins further, or slide into another of the same symmetry. No solution's stability was tested, so one may be a saddle point, and too high. For each free atom, up to eight within 2 eV were run in every method. A d-block atom was also run from every high-spin filling of its s and d orbitals, and of their hybrids. Under about 100 eV, Hartree–Fock then made a like search of its own for the pair, and gives the lower of its two results. MP2 and CCSD(T) weren't run on that search's states.", "correlated_methods": "CCSD(T) is unrestricted MP2 in the triple-zeta basis, plus the difference between CCSD(T) and MP2 in the double-zeta one, without its highest empty orbitals. For the pair it's the lowest over the configurations that are lowest in r²SCAN, ωB97M-V or MP2. A run with an amplitude over 0.6 has broken down, and isn't counted, for the pair or for an atom. CCSD(T) also needs the same Hartree–Fock determinant in both bases. So under 100 eV it isn't given where a jump in the difference between their MP2 correlation energies suggests otherwise, as at about 0.2% of points. MP2 and CCSD(T) correlate the outer 23 of the 51 electrons, and are given only at distances where a gap still lies between those and the rest. In MP2 tests of four heavy pairs that freeze shallow shells, that raised the repulsion by up to 4% at 20 to 110 eV, and by up to 16% at a few eV.", "formulas": "ZBL, Kr–C and Molière aren't calculations of this pair. They're the general screened Coulomb formulas that simulators of sputtering and implantation use, with the last two on Firsov's screening length, as in SDTrimSP's manual (Mutzke et al., report IPP 2019-02).", "numerical_checks": "A sample of 89 pairs was searched again, about twice as widely. Atoms with open d shells are the hardest to search, and there is one such atom in 39 of those pairs, and two in 14. Of the sample's 1845 distances, the second search was over 0.05 eV lower at 5 (at worst by 0.08 eV, for Mg–La at 2.2 Å, or 4% of its energy of 2.11 eV), and the first at 4 (at worst by 0.12 eV, for Br–Zr at 2 Å, or 7.1% of its energy of -1.67 eV). At 24 test geometries of 12 pairs, a much finer grid, exact integrals on the same density, and dropping fewer nearly dependent functions each moved r²SCAN's repulsion by at most 0.004 eV, and at most 0.7%.", "lab_check": "This sort of pair hasn't been checked against measurements, which we have only for pairs of noble gases. Pairs of noble gases missed our check against 26 curves of 14 pairs, which were fitted to the scattering of fast beams between 1954 and 1974, and mostly come from one review (Leonas, Sov. Phys. Usp. 15, 266 (1973)). At the middles of those curves, from 0.4 to 78 eV, r²SCAN's closest approach is off by a mean 5.4% (the mark was 5%, the signed mean is +3.7% and the worst 13%), CCSD(T)'s by 5.4% and the ZBL formula's by 9.7%. In its changes between pairs, of a mean 0.61 Å, r²SCAN is off by 21% (the mark was a third), with the right sign in 219 of the 222 over 0.1 Å.", "free_atoms_in_r²SCAN": {"S": {"spin": 2, "highest_filled_level_eV": -6.39}, "Br": {"spin": 1, "highest_filled_level_eV": -7.75}}, "energies_eV": [{"distance_Å": 0.2, "r²SCAN": 10457.6, "LDA": 10437.1, "PBE0": 10454.1, "ωB97M-V": 10459.2, "Hartree–Fock": 10472.2, "ZBL": 10206.5, "Kr–C": 10208.4, "Molière": 9898.4}, {"distance_Å": 0.25, "r²SCAN": 6433.6, "LDA": 6417.0, "PBE0": 6430.9, "ωB97M-V": 6435.2, "Hartree–Fock": 6445.3, "ZBL": 6316.5, "Kr–C": 6386.5, "Molière": 6315.7}, {"distance_Å": 0.3, "r²SCAN": 4173.7, "LDA": 4160.3, "PBE0": 4171.6, "ωB97M-V": 4175.1, "Hartree–Fock": 4182.2, "ZBL": 4135.9, "Kr–C": 4227.4, "Molière": 4302.4}, {"distance_Å": 0.35, "r²SCAN": 2852.8, "LDA": 2841.4, "PBE0": 2851.0, "ωB97M-V": 2854.1, "Hartree–Fock": 2859.9, "ZBL": 2823.7, "Kr–C": 2912.0, "Molière": 3068.3}, {"distance_Å": 0.4, "r²SCAN": 2043.8, "LDA": 2033.6, "PBE0": 2042.3, "ωB97M-V": 2045.1, "Hartree–Fock": 2051.0, "MP2": 2049.2, "CCSD(T)": 2049.7, "ZBL": 1991.9, "Kr–C": 2067.4, "Molière": 2261.3}, {"distance_Å": 0.45, "r²SCAN": 1512.8, "LDA": 1503.6, "PBE0": 1511.9, "ωB97M-V": 1514.3, "Hartree–Fock": 1521.8, "MP2": 1519.2, "CCSD(T)": 1519.8, "ZBL": 1442.6, "Kr–C": 1503.4, "Molière": 1707.0}, {"distance_Å": 0.5, "r²SCAN": 1122.9, "LDA": 1115.0, "PBE0": 1122.2, "ωB97M-V": 1124.1, "Hartree–Fock": 1129.8, "MP2": 1127.5, "CCSD(T)": 1128.2, "ZBL": 1067.7, "Kr–C": 1115.2, "Molière": 1311.8}, {"distance_Å": 0.6, "r²SCAN": 623.2, "LDA": 617.9, "PBE0": 622.9, "ωB97M-V": 624.1, "Hartree–Fock": 627.4, "MP2": 624.9, "CCSD(T)": 625.4, "ZBL": 615.6, "Kr–C": 643.9, "Molière": 804.7}, {"distance_Å": 0.7, "r²SCAN": 372.8, "LDA": 368.9, "PBE0": 372.8, "ωB97M-V": 373.9, "Hartree–Fock": 376.7, "MP2": 373.9, "CCSD(T)": 374.4, "ZBL": 373.9, "Kr–C": 391.0, "Molière": 511.0}, {"distance_Å": 0.8, "r²SCAN": 238.9, "LDA": 235.7, "PBE0": 239.0, "ωB97M-V": 240.0, "Hartree–Fock": 242.7, "MP2": 239.8, "CCSD(T)": 240.4, "ZBL": 236.0, "Kr–C": 246.8, "Molière": 332.1}, {"distance_Å": 0.9, "r²SCAN": 158.6, "LDA": 155.6, "PBE0": 158.6, "ωB97M-V": 159.2, "Hartree–Fock": 162.7, "MP2": 159.1, "CCSD(T)": 159.6, "ZBL": 153.4, "Kr–C": 160.5, "Molière": 219.5}, {"distance_Å": 1.0, "r²SCAN": 105.5, "LDA": 102.9, "PBE0": 105.5, "ωB97M-V": 106.0, "Hartree–Fock": 109.3, "MP2": 105.8, "CCSD(T)": 106.4, "ZBL": 102.2, "Kr–C": 106.8, "Molière": 146.9}, {"distance_Å": 1.1, "r²SCAN": 68.9, "LDA": 66.51, "PBE0": 68.83, "ωB97M-V": 69.25, "Hartree–Fock": 72.34, "MP2": 69.06, "CCSD(T)": 69.65, "ZBL": 69.47, "Kr–C": 72.32, "Molière": 99.39}, {"distance_Å": 1.2, "r²SCAN": 43.67, "LDA": 41.61, "PBE0": 43.61, "ωB97M-V": 43.96, "Hartree–Fock": 46.73, "MP2": 43.77, "CCSD(T)": 44.31, "ZBL": 48.06, "Kr–C": 49.69, "Molière": 67.79}, {"distance_Å": 1.3, "r²SCAN": 26.69, "LDA": 24.92, "PBE0": 26.64, "ωB97M-V": 26.93, "Hartree–Fock": 29.42, "MP2": 26.76, "CCSD(T)": 27.25, "ZBL": 33.79, "Kr–C": 34.52, "Molière": 46.56}, {"distance_Å": 1.4, "r²SCAN": 15.48, "LDA": 13.94, "PBE0": 15.45, "ωB97M-V": 15.69, "Hartree–Fock": 17.96, "MP2": 15.55, "CCSD(T)": 15.99, "ZBL": 24.09, "Kr–C": 24.2, "Molière": 32.17}, {"distance_Å": 1.5, "r²SCAN": 8.194, "LDA": 6.836, "PBE0": 8.18, "ωB97M-V": 8.383, "Hartree–Fock": 10.49, "MP2": 8.282, "CCSD(T)": 8.679, "ZBL": 17.41, "Kr–C": 17.09, "Molière": 22.34}, {"distance_Å": 1.6, "r²SCAN": 3.543, "LDA": 2.315, "PBE0": 3.541, "ωB97M-V": 3.714, "Hartree–Fock": 5.7, "MP2": 3.651, "CCSD(T)": 4.003, "ZBL": 12.74, "Kr–C": 12.14, "Molière": 15.59}, {"distance_Å": 1.8, "r²SCAN": -1.118, "LDA": -2.186, "PBE0": -1.096, "ωB97M-V": -0.962, "Hartree–Fock": 0.869, "MP2": -0.947, "CCSD(T)": -0.683, "ZBL": 7.053, "Kr–C": 6.211, "Molière": 7.672}, {"distance_Å": 2.0, "r²SCAN": -2.613, "LDA": -3.593, "PBE0": -2.562, "ωB97M-V": -2.448, "Hartree–Fock": -0.721, "MP2": -2.365, "CCSD(T)": -2.198, "ZBL": 4.058, "Kr–C": 3.225, "Molière": 3.823}], "closest_approach": {"about": "The turning point of a head-on collision with that energy in the centre-of-mass frame, by interpolating each method's energies.", "values": [{"energy_eV": 1, "distance_Å": {"r²SCAN": 1.683, "LDA": 1.641, "PBE0": 1.683, "ωB97M-V": 1.689, "Hartree–Fock": 1.79, "MP2": 1.688, "CCSD(T)": 1.701, "ZBL": 2.561, "Kr–C": 2.366, "Molière": 2.393}, "formulas'_errors_in_%_of_r²SCAN's_distance": {"ZBL": 52.2, "Kr–C": 40.6, "Molière": 42.2}, "of_the_methods_but_Hartree–Fock": {"spread_in_%_of_r²SCAN's_distance": 3.6, "against_ZBL": "all stop the atoms closer together"}}, {"energy_eV": 3, "distance_Å": {"r²SCAN": 1.616, "LDA": 1.581, "PBE0": 1.616, "ωB97M-V": 1.621, "Hartree–Fock": 1.686, "MP2": 1.619, "CCSD(T)": 1.629, "ZBL": 2.115, "Kr–C": 2.022, "Molière": 2.07}, "formulas'_errors_in_%_of_r²SCAN's_distance": {"ZBL": 30.9, "Kr–C": 25.2, "Molière": 28.2}, "of_the_methods_but_Hartree–Fock": {"spread_in_%_of_r²SCAN's_distance": 3.0, "against_ZBL": "all stop the atoms closer together"}}, {"energy_eV": 10, "distance_Å": {"r²SCAN": 1.471, "LDA": 1.45, "PBE0": 1.47, "ωB97M-V": 1.474, "Hartree–Fock": 1.508, "MP2": 1.472, "CCSD(T)": 1.478, "ZBL": 1.68, "Kr–C": 1.657, "Molière": 1.725}, "formulas'_errors_in_%_of_r²SCAN's_distance": {"ZBL": 14.2, "Kr–C": 12.7, "Molière": 17.3}, "of_the_methods_but_Hartree–Fock": {"spread_in_%_of_r²SCAN's_distance": 1.9, "against_ZBL": "all stop the atoms closer together"}}, {"energy_eV": 30, "distance_Å": {"r²SCAN": 1.277, "LDA": 1.265, "PBE0": 1.277, "ωB97M-V": 1.279, "Hartree–Fock": 1.296, "MP2": 1.277, "CCSD(T)": 1.281, "ZBL": 1.335, "Kr–C": 1.339, "Molière": 1.419}, "formulas'_errors_in_%_of_r²SCAN's_distance": {"ZBL": 4.5, "Kr–C": 4.9, "Molière": 11.1}, "of_the_methods_but_Hartree–Fock": {"spread_in_%_of_r²SCAN's_distance": 1.2, "against_ZBL": "all stop the atoms closer together"}}, {"energy_eV": 100, "distance_Å": {"r²SCAN": 1.013, "LDA": 1.007, "PBE0": 1.013, "ωB97M-V": 1.014, "Hartree–Fock": 1.022, "MP2": 1.014, "CCSD(T)": 1.015, "ZBL": 1.006, "Kr–C": 1.017, "Molière": 1.098}, "formulas'_errors_in_%_of_r²SCAN's_distance": {"ZBL": -0.7, "Kr–C": 0.4, "Molière": 8.4}, "of_the_methods_but_Hartree–Fock": {"spread_in_%_of_r²SCAN's_distance": 0.8, "against_ZBL": "all stop the atoms farther apart"}}, {"energy_eV": 300, "distance_Å": {"r²SCAN": 0.747, "LDA": 0.745, "PBE0": 0.748, "ωB97M-V": 0.748, "Hartree–Fock": 0.75, "MP2": 0.748, "CCSD(T)": 0.749, "ZBL": 0.747, "Kr–C": 0.757, "Molière": 0.824}, "formulas'_errors_in_%_of_r²SCAN's_distance": {"ZBL": -0.1, "Kr–C": 1.2, "Molière": 10.3}, "of_the_methods_but_Hartree–Fock": {"spread_in_%_of_r²SCAN's_distance": 0.5, "against_ZBL": "they disagree on the sign"}}, {"energy_eV": 1000, "distance_Å": {"r²SCAN": 0.519, "LDA": 0.518, "PBE0": 0.519, "ωB97M-V": 0.519, "Hartree–Fock": 0.52, "MP2": 0.52, "CCSD(T)": 0.52, "ZBL": 0.511, "Kr–C": 0.519, "Molière": 0.554}, "formulas'_errors_in_%_of_r²SCAN's_distance": {"ZBL": -1.5, "Kr–C": 0.0, "Molière": 6.8}, "of_the_methods_but_Hartree–Fock": {"spread_in_%_of_r²SCAN's_distance": 0.4, "against_ZBL": "all stop the atoms farther apart"}}, {"energy_eV": 3000, "distance_Å": {"r²SCAN": 0.343, "LDA": 0.3425, "PBE0": 0.3429, "ωB97M-V": 0.343, "Hartree–Fock": 0.3433, "ZBL": 0.3417, "Kr–C": 0.3458, "Molière": 0.3535}, "formulas'_errors_in_%_of_r²SCAN's_distance": {"ZBL": -0.4, "Kr–C": 0.8, "Molière": 3.1}, "of_the_methods_but_Hartree–Fock": {"spread_in_%_of_r²SCAN's_distance": 0.2, "against_ZBL": "all stop the atoms farther apart"}}]}, "momentum_transfer_cross_section": {"about": "The classical scattering integral of 1 − cos θ over the impact area, at that energy in the centre-of-mass frame, by our own quadrature. A calculated curve counts only where it's positive, so the pair's attraction is left out. The nuclear stopping is the energy that the moving atom loses to one at rest, integrated over the impact area, and so is that area times half its loss in a head-on collision. It's for the elements' mean masses, and leaves out electronic stopping.", "values": [{"energy_eV": 100, "area_Å²": {"r²SCAN": 3.81, "LDA": 3.76, "PBE0": 3.81, "ωB97M-V": 3.82, "Hartree–Fock": 3.88, "MP2": 3.81, "CCSD(T)": 3.83, "ZBL": 3.79, "Kr–C": 3.87, "Molière": 4.46}, "formulas'_errors_in_%_of_r²SCAN's_area": {"ZBL": -0.6, "Kr–C": 1.5, "Molière": 17.0}, "nuclear_stopping": {"S on Br": {"energy_in_the_laboratory_eV": 140, "eV_Å²": {"r²SCAN": 218.0, "ZBL": 217.0}}, "Br on S": {"energy_in_the_laboratory_eV": 349, "eV_Å²": {"r²SCAN": 544.0, "ZBL": 541.0}}}}, {"energy_eV": 300, "area_Å²": {"r²SCAN": 2.22, "LDA": 2.2, "PBE0": 2.22, "ωB97M-V": 2.23, "Hartree–Fock": 2.24, "MP2": 2.22, "CCSD(T)": 2.23, "ZBL": 2.16, "Kr–C": 2.22, "Molière": 2.63}, "formulas'_errors_in_%_of_r²SCAN's_area": {"ZBL": -2.7, "Kr–C": -0.1, "Molière": 18.3}, "nuclear_stopping": {"S on Br": {"energy_in_the_laboratory_eV": 420, "eV_Å²": {"r²SCAN": 382.0, "ZBL": 371.0}}, "Br on S": {"energy_in_the_laboratory_eV": 1048, "eV_Å²": {"r²SCAN": 951.0, "ZBL": 926.0}}}}, {"energy_eV": 1000, "area_Å²": {"r²SCAN": 1.08, "LDA": 1.07, "PBE0": 1.08, "ωB97M-V": 1.08, "Hartree–Fock": 1.08, "MP2": 1.08, "CCSD(T)": 1.08, "ZBL": 1.06, "Kr–C": 1.09, "Molière": 1.28}, "formulas'_errors_in_%_of_r²SCAN's_area": {"ZBL": -1.7, "Kr–C": 1.3, "Molière": 18.5}, "nuclear_stopping": {"S on Br": {"energy_in_the_laboratory_eV": 1401, "eV_Å²": {"r²SCAN": 618.0, "ZBL": 608.0}}, "Br on S": {"energy_in_the_laboratory_eV": 3492, "eV_Å²": {"r²SCAN": 1540.0, "ZBL": 1510.0}}}}, {"energy_eV": 3000, "area_Å²": {"r²SCAN": 0.512, "LDA": 0.51, "PBE0": 0.512, "ωB97M-V": 0.512, "Hartree–Fock": 0.513, "ZBL": 0.5, "Kr–C": 0.514, "Molière": 0.564}, "formulas'_errors_in_%_of_r²SCAN's_area": {"ZBL": -2.3, "Kr–C": 0.5, "Molière": 10.2}, "nuclear_stopping": {"S on Br": {"energy_in_the_laboratory_eV": 4204, "eV_Å²": {"r²SCAN": 879.0, "ZBL": 859.0}}, "Br on S": {"energy_in_the_laboratory_eV": 10477, "eV_Å²": {"r²SCAN": 2190.0, "ZBL": 2140.0}}}}]}, "electronic_states": {"about": "In r²SCAN. The screening is the energy as a share of the bare nuclei's repulsion. The spin is the excess of electrons with one spin over those with the other, or 2S. Where S² is well over S(S + 1), the determinant mixes several spin states, and its spin needn't be the true ground state's. Other methods' spins are given where their lowest configuration's differs. A dipole is positive if the second atom's end is. The next configuration's energy is over the lowest's, and is given only where one that was run lies within 1 eV. It has to differ in its numbers of σ, π, δ or φ electrons, or of doubly filled orbitals.", "values": [{"distance_Å": 0.2, "screening": 0.259, "electrons": "21 σ, 22 π, 8 δ", "spin": 3, "S²": 3.76, "highest_filled_level_eV": -4.24, "dipole_D": -0.56, "next_configuration_eV": 0.98, "starts_tried": 21}, {"distance_Å": 0.25, "screening": 0.199, "electrons": "21 σ, 24 π, 6 δ", "spin": 3, "S²": 3.75, "highest_filled_level_eV": -5.02, "dipole_D": -2.55, "starts_tried": 19}, {"distance_Å": 0.3, "screening": 0.155, "electrons": "21 σ, 24 π, 6 δ", "spin": 3, "S²": 3.75, "highest_filled_level_eV": -4.93, "dipole_D": -3.63, "spin_in_other_methods": {"ωB97M-V": 1}, "next_configuration_eV": 0.21, "starts_tried": 21}, {"distance_Å": 0.35, "screening": 0.124, "electrons": "22 σ, 23 π, 6 δ", "spin": 3, "S²": 3.76, "highest_filled_level_eV": -4.22, "dipole_D": -1.98, "starts_tried": 16}, {"distance_Å": 0.4, "screening": 0.101, "electrons": "22 σ, 23 π, 6 δ", "spin": 3, "S²": 3.76, "highest_filled_level_eV": -3.33, "dipole_D": -1.97, "next_configuration_eV": 0.21, "starts_tried": 22}, {"distance_Å": 0.45, "screening": 0.0844, "electrons": "22 σ, 22 π, 7 δ", "spin": 3, "S²": 3.76, "highest_filled_level_eV": -2.6, "dipole_D": -0.43, "next_configuration_eV": 0.3, "starts_tried": 25}, {"distance_Å": 0.5, "screening": 0.0696, "electrons": "23 σ, 22 π, 6 δ", "spin": 5, "S²": 8.75, "highest_filled_level_eV": -2.72, "dipole_D": 0.48, "spin_in_other_methods": {"LDA": 3, "ωB97M-V": 3}, "next_configuration_eV": 0.08, "starts_tried": 24}, {"distance_Å": 0.6, "screening": 0.0464, "electrons": "24 σ, 22 π, 5 δ", "spin": 3, "S²": 3.76, "highest_filled_level_eV": -3.96, "dipole_D": 1.08, "next_configuration_eV": 0.1, "starts_tried": 24}, {"distance_Å": 0.7, "screening": 0.0324, "electrons": "24 σ, 22 π, 5 δ", "spin": 3, "S²": 3.76, "highest_filled_level_eV": -3.8, "dipole_D": 1.49, "next_configuration_eV": 0.71, "starts_tried": 21}, {"distance_Å": 0.8, "screening": 0.0237, "electrons": "24 σ, 22 π, 5 δ", "spin": 3, "S²": 3.76, "highest_filled_level_eV": -2.9, "dipole_D": 1.59, "next_configuration_eV": 0.43, "starts_tried": 18}, {"distance_Å": 0.9, "screening": 0.0177, "electrons": "24 σ, 23 π, 4 δ", "spin": 1, "S²": 0.76, "highest_filled_level_eV": -2.96, "dipole_D": 1.2, "next_configuration_eV": 0.74, "starts_tried": 14}, {"distance_Å": 1.0, "screening": 0.0131, "electrons": "24 σ, 23 π, 4 δ", "spin": 1, "S²": 0.76, "highest_filled_level_eV": -3.04, "dipole_D": 1.02, "starts_tried": 14}, {"distance_Å": 1.1, "screening": 0.0094, "electrons": "24 σ, 23 π, 4 δ", "spin": 1, "S²": 0.76, "highest_filled_level_eV": -3.17, "dipole_D": 0.93, "starts_tried": 12}, {"distance_Å": 1.2, "screening": 0.0065, "electrons": "24 σ, 23 π, 4 δ", "spin": 1, "S²": 0.76, "highest_filled_level_eV": -3.38, "dipole_D": 0.95, "starts_tried": 8}, {"distance_Å": 1.3, "screening": 0.0043, "electrons": "24 σ, 23 π, 4 δ", "spin": 1, "S²": 0.76, "highest_filled_level_eV": -3.64, "dipole_D": 1.02, "starts_tried": 6}, {"distance_Å": 1.4, "screening": 0.00269, "electrons": "24 σ, 23 π, 4 δ", "spin": 1, "S²": 0.76, "highest_filled_level_eV": -3.94, "dipole_D": 1.1, "starts_tried": 5}, {"distance_Å": 1.5, "screening": 0.00152, "electrons": "24 σ, 23 π, 4 δ", "spin": 1, "S²": 0.76, "highest_filled_level_eV": -4.24, "dipole_D": 1.16, "starts_tried": 5}, {"distance_Å": 1.6, "screening": 0.000703, "electrons": "24 σ, 23 π, 4 δ", "spin": 1, "S²": 0.76, "highest_filled_level_eV": -4.55, "dipole_D": 1.17, "starts_tried": 5}, {"distance_Å": 1.8, "screening": -0.00025, "electrons": "24 σ, 23 π, 4 δ", "spin": 1, "S²": 0.76, "highest_filled_level_eV": -5.13, "dipole_D": 1.05, "starts_tried": 5}, {"distance_Å": 2.0, "screening": -0.000648, "electrons": "24 σ, 23 π, 4 δ", "spin": 1, "S²": 0.76, "highest_filled_level_eV": -5.64, "dipole_D": 0.75, "starts_tried": 8}]}, "convergence_with_the_basis": [{"distance_Å": 0.35, "r²SCAN_eV": {"double_zeta": 2878.1, "triple_zeta": 2852.8, "quadruple_zeta": 2850.4}, "triple_over_quadruple_in_%": 0.1}, {"distance_Å": 0.8, "r²SCAN_eV": {"double_zeta": 241.0, "triple_zeta": 238.9, "quadruple_zeta": 238.5}, "triple_over_quadruple_in_%": 0.2}, {"distance_Å": 1.3, "r²SCAN_eV": {"double_zeta": 27.01, "triple_zeta": 26.69, "quadruple_zeta": 26.65}, "triple_over_quadruple_in_%": 0.1}, {"distance_Å": 1.6, "r²SCAN_eV": {"double_zeta": 3.653, "triple_zeta": 3.543, "quadruple_zeta": 3.524}, "triple_over_quadruple_in_%": 0.6}], "against_VASP": {"about": "How close VASP's PAW files can come. These are other runs than those above: r²SCAN without spin and with Fermi smearing of 0.3 eV, for the pair and its atoms, so that both codes treat spin and occupations alike. The values are free energies. VASP had its PBE-made files, a cubic box of 11 Å and the stated cutoff. Its error is against PySCF with all electrons, and includes those of its frozen cores, its overlapping spheres, its cutoff and its box, and that of PySCF's basis. The box's reached 3.5% in tests with Cs, at 3 eV. VASP's error is given as a percentage only where the all-electron repulsion is over 3 eV. A null is a run that didn't converge or finish, as VASP's may not where its spheres overlap far.", "values": [{"distance_Å": 0.8, "all_electrons_eV": 239.0, "VASP_eV": {"S and Br at 400 eV": 252.2, "S_h and Br_GW at 900 eV": 237.2}, "error_in_%": {"S and Br at 400 eV": 5.5, "S_h and Br_GW at 900 eV": -0.7}}, {"distance_Å": 0.9, "all_electrons_eV": 158.3, "VASP_eV": {"S and Br at 400 eV": 177.2, "S_h and Br_GW at 900 eV": 166.3}, "error_in_%": {"S and Br at 400 eV": 11.9, "S_h and Br_GW at 900 eV": 5.1}}, {"distance_Å": 1.0, "all_electrons_eV": 105.2, "VASP_eV": {"S and Br at 400 eV": 118.6, "S_h and Br_GW at 900 eV": 111.6}, "error_in_%": {"S and Br at 400 eV": 12.7, "S_h and Br_GW at 900 eV": 6.1}}, {"distance_Å": 1.1, "all_electrons_eV": 68.53, "VASP_eV": {"S and Br at 400 eV": 75.64, "S_h and Br_GW at 900 eV": 71.68}, "error_in_%": {"S and Br at 400 eV": 10.4, "S_h and Br_GW at 900 eV": 4.6}}, {"distance_Å": 1.2, "all_electrons_eV": 43.29, "VASP_eV": {"S and Br at 400 eV": 46.26, "S_h and Br_GW at 900 eV": 44.36}, "error_in_%": {"S and Br at 400 eV": 6.9, "S_h and Br_GW at 900 eV": 2.5}}, {"distance_Å": 1.3, "all_electrons_eV": 26.29, "VASP_eV": {"S and Br at 400 eV": 27.16, "S_h and Br_GW at 900 eV": 26.47}, "error_in_%": {"S and Br at 400 eV": 3.3, "S_h and Br_GW at 900 eV": 0.7}}, {"distance_Å": 1.4, "all_electrons_eV": 15.07, "VASP_eV": {"S and Br at 400 eV": 15.13, "S_h and Br_GW at 900 eV": 15.0}, "error_in_%": {"S and Br at 400 eV": 0.4, "S_h and Br_GW at 900 eV": -0.5}}, {"distance_Å": 1.5, "all_electrons_eV": 7.789, "VASP_eV": {"S and Br at 400 eV": 7.639, "S_h and Br_GW at 900 eV": 7.68}, "error_in_%": {"S and Br at 400 eV": -1.9, "S_h and Br_GW at 900 eV": -1.4}}, {"distance_Å": 1.6, "all_electrons_eV": 3.137, "VASP_eV": {"S and Br at 400 eV": 2.988, "S_h and Br_GW at 900 eV": 3.048}, "error_in_%": {"S and Br at 400 eV": -4.7, "S_h and Br_GW at 900 eV": -2.8}}, {"distance_Å": 1.8, "all_electrons_eV": -1.516, "VASP_eV": {"S and Br at 400 eV": -1.603, "S_h and Br_GW at 900 eV": -1.565}}, {"distance_Å": 2.0, "all_electrons_eV": -2.991, "VASP_eV": {"S and Br at 400 eV": -3.045, "S_h and Br_GW at 900 eV": -3.021}}]}, "run_times": ["a free atom's levels in PySCF, in r²SCAN and then Hartree–Fock, to choose its frozen core, 2 runs (1 atoms): 3 to 5 s each on 16 vCPUs (AMD EPYC).", "all-electron runs of a free atom in PySCF: a search of its configurations in r²SCAN, and then LDA, PBE0, ωB97M-V, Hartree–Fock, MP2 and CCSD(T), 2 runs (1 atoms): 8 to 13 s each on 16 vCPUs (AMD EPYC, Intel Xeon).", "all-electron runs of the pair at each distance in PySCF: a search of its configurations in r²SCAN, and then LDA, PBE0, ωB97M-V, Hartree–Fock, MP2 and CCSD(T) (2 atoms): 799 s on 32 vCPUs (AMD EPYC).", "a search of the pair's configurations, in all-electron Hartree–Fock in PySCF (2 atoms): 224 s on 16 vCPUs (Intel Xeon).", "all-electron r²SCAN single points without spin in PySCF, of the pair and its atoms (2 atoms): 50 s on 16 vCPUs (AMD EPYC)."]}